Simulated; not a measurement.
{"formula": "Sr3P2", "space_group": "Ia-3", "property": "spin–orbit splittings at the band edges", "method": {"name": "r²SCAN with spin–orbit coupling", "program": "dft", "known_error": "In our tests on 11 semiconductors with no atom heavier than tellurium, r²SCAN's split-off energies were typically 5% under the measured ones (in Carrier and Wei, arXiv:cond-mat/0403409), while its gaps are usually too narrow, and its spin splittings have had only one test against measurement (Sakano et al., arXiv:1205.3005)."}, "notes": ["The bands, and so the gap, were made self-consistent with spin–orbit coupling, with no atom moved.", "The crystal has an inversion, which with time reversal keeps every level twofold, so no band's spins are split.", "The remaining notes are on the crystal's structure and ground state.", "The gap in r²SCAN+rVV10 is typically 20 to 30% too narrow, by our tests."], "caution": "The crystal's structure or ground state is in some doubt; see the notes after the results.", "structure": {"cell": {"a": 14.187}, "sites": [["Sr", "48e", 0.0967, 0.1392, 0.6321], ["P", "8a", 0, 0, 0], ["P", "24d", 0.287, 0, 0.25]], "relaxed_in": "r²SCAN+rVV10", "starting_structure": "a guess, made by putting other elements into another crystal's structure, and relaxing or resizing it with learned potentials"}, "values": {"r²SCAN_gap_without_the_coupling_eV": 1.74, "r²SCAN_gap_with_the_coupling_eV": 1.73, "valence_top_at": "H", "conduction_bottom_at": "Γ", "valence_spin_splitting_meV": 0, "valence_spin_splitting_coefficient_α_eV_Å": 0, "conduction_spin_splitting_meV": 0, "conduction_spin_splitting_coefficient_α_eV_Å": 0}, "ground_state": {"method": "r²SCAN+rVV10", "program": "dft", "energy_above_hull_meV_per_atom": 28, "magnetic_order": "none"}, "notes_on_the_results": {"notes": ["Without the coupling, the valence edge at H is a threefold level. With it, the second pair of levels there lies 17 meV lower than the first, and the third 17 meV lower. The closest fit to one threefold level has a split-off energy of 17 meV, with the reverse of the coupling's sign in p orbitals. That doesn't count as a value, since without the coupling another level lies only 73 meV beyond it, and may be among those pairs.", "Without the coupling, the conduction edge isn't a threefold level that lies clear of the other bands, so it gets no split-off energy.", "The remaining notes are on the crystal's structure and ground state.", "The crystal lies 28 meV per atom above another structure of this formula, one from the Materials Project in space group I-42d."]}, "run_times": {"this_property": ["r²SCAN single point (40 atoms, 2×2×2 k-mesh): 22 s on 4 vCPUs (AMD EPYC).", "r²SCAN single point (40 atoms, 3×3×3 k-mesh): 9 s on 16 vCPUs (AMD EPYC).", "r²SCAN single point with band energies, 2 runs (40 atoms, 2×2×2 k-mesh): 11 s (bands at 4 k-points) and 14 s (bands at 8 k-points) on 16 vCPUs (AMD EPYC).", "r²SCAN+SOC single point with band energies (40 atoms, 2×2×2 k-mesh, with a search for the band edges over many further k-points): 47 s on 16 vCPUs (AMD EPYC).", "Together these used 23 vCPU-minutes."]}}